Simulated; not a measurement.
{"formula": "SbAs", "space_group": "R3m", "property": "relaxed structure and ground state", "method": {"name": "r²SCAN+rVV10", "program": "dft", "spin_orbit_shift_from": {"band gap": "r²SCAN+rVV10+SOC", "formation energy": "r²SCAN+rVV10+SOC"}, "in_general": "The crystal is relaxed with density functional theory in a plane-wave PAW code, using r²SCAN+rVV10, with spin. That is r²SCAN, a meta-GGA functional, with the nonlocal rVV10 term for dispersion forces. DFT starts from a learned potential's guess (PET-MAD or PET-OMat) where that lies near the starting structure, and from the starting structure too where the guess goes far. A few collinear magnetic orders are tried wherever a moment survives, and the relaxation keeps the starting symmetry unless such an order lowers it. All this is at 0 K, for perfectly ordered crystals, without zero-point energy, spin–orbit coupling or a Hubbard U.", "caveats": ["SbAs is usually described with Sb and As sharing the one site of arsenic's structure. This is an ordered model of it, in R3m."]}, "structure": {"cell": {"a": 4.056, "c": 10.891}, "sites": [["Sb", "3a", 0, 0, 0.232], ["As", "3a", 0, 0, 0.771]], "relaxed_in": "r²SCAN+rVV10", "starting_structure": "a guess, made by ordering Sb and As on the sites of arsenic's structure, in the cell of an entry of the Crystallography Open Database", "before_relaxation": {"space_group": "R3m", "cell": {"a": 4.025, "c": 10.837}, "sites": [["Sb", "3a", 0, 0, 0.232], ["As", "3a", 0, 0, 0.768]]}}, "values": {"volume_Å3_per_atom": 25.86, "density_g_per_cm3": 6.31, "formation_energy_eV_per_atom": -0.011, "cohesive_energy_eV_per_atom": 2.94, "band_gap_eV": 0.0, "formation_energy_with_spin_orbit_eV_per_atom": -0.009, "band_gap_with_spin_orbit_eV": 0.0, "magnetic_order": "none"}, "notes_on_the_results": {"notes": ["Relaxed SbAs: space group R3m, 2 atoms in the primitive cell, 25.86 Å³ per atom, 6.31 g/cm³", "Neighbours: Sb has 6 As (3 at 2.72 and 3 at 3.24 Å). As has 6 Sb (3 at 2.72 and 3 at 3.24 Å).", "The strongest bonds, judged by their lengths, form layers, but the longer bonds between those, of which the shortest is Sb–As at 3.24 Å, add up to enough for the network to count as three-dimensional. They wouldn't if all were about 0.1 Å longer, so calling it three-dimensional says little about how firmly the layers hold.", "Formation energy: −0.011 eV per atom, from rhombohedral Sb (space group R-3m) and grey As (space group R-3m).", "Magnetism: no moments survive from a start with parallel spins.", "Band gap (r²SCAN+rVV10): none, as the valence and conduction bands overlap, by at least 0.56 eV. The density of states at the Fermi level, averaged over about 0.1 eV, is 0.09 per eV per atom.", "Band gap in r²SCAN+rVV10, with spin–orbit coupling: none, as the valence and conduction bands overlap by at least 0.48 eV. Without it there is none, as they overlap by at least 0.56 eV. The two overlaps come from different k-points, so a change in them needn't all be the coupling's. The coupling hardly changes the density of states at the Fermi level.", "In r²SCAN+rVV10 the coupling raises the formation energy by 0.002 eV per atom, to −0.009."]}, "run_times": {"this_calculation": ["The learned potential PET-MAD, first guess at the structure, which DFT may not use (2 atoms): 29 s on 4 vCPUs (AMD EPYC).", "r²SCAN+rVV10 single point, 3 runs (2 atoms): from 4 s (6×6×6 k-mesh, spin-polarised, light settings) to 9 s (196 k-points, spin-polarised) on 4 vCPUs, summing to 17 s.", "r²SCAN+rVV10 relaxation, 2 runs (2 atoms): 10 s (7×7×7 k-mesh, 8 steps) and 13 s (9×9×9 k-mesh, 6 steps) on 4 vCPUs (AMD EPYC).", "r²SCAN+rVV10 relaxation (2 atoms, 16×16×16 k-mesh, 6 steps): 8 s on 16 vCPUs (AMD EPYC).", "r²SCAN+rVV10 single point with band energies, 3 runs (2 atoms, 1,024 k-points): from 7 s (bands at 37 k-points) to 16 s (bands at 56 k-points) on 4 vCPUs, summing to 32 s.", "r²SCAN+rVV10 single point with band energies (2 atoms, 1,024 k-points, bands at 1,486 k-points): 6 s on 16 vCPUs (AMD EPYC).", "r²SCAN+rVV10 single point with density of states (2 atoms, 14×14×14 k-mesh): 8 s on 4 vCPUs (AMD EPYC).", "r²SCAN+rVV10+SOC single point with density of states (2 atoms, 14×14×14 k-mesh): 13 s on 16 vCPUs (AMD EPYC).", "r²SCAN+rVV10+SOC single point with band energies (2 atoms, 14×14×14 k-mesh, bands at 11 k-points): 13 s on 16 vCPUs (AMD EPYC).", "Together these used 18 vCPU-minutes."]}}